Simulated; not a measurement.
{"formula": "Zr7PS12", "space_group": "R-3", "property": "orbital make-up of the electronic states", "method": {"name": "r²SCAN, with Löwdin's projections of the states", "program": "our DFT code", "known_error": "In our tests on 61 crystals, our DFT code and VASP agreed within 0.05 eV on a centre and 1 point on a share nine times in ten, but another choice of orbitals often changes a share by 10 to 60% of itself, and typically moves a centre by 0.1 eV, or by 0.3 for an early metal's d and 0.7 for a metal's p."}, "notes": ["Our DFT code projects the states on free atoms' orbitals, made orthogonal by Löwdin's method, and our own script averages over energy, so counts and shares are approximate.", "A shell's centre is the mean energy of the middle 80% of its filled states, over all its element's atoms, and its marks are the means around their 10% and 90% points. Its count includes its share of the bonds, so a formally empty shell has one too.", "Energies are from the Fermi level, and states are counted down to −17 eV. A shell may have gaps between its marks, so its centre is a mean and needn't be a level. Weight in a distant band can pull a mark far out, and the centre too.", "Densities of states are of both spins, and are converged to about 5%, except beside narrow peaks and in dips. Those at the Fermi level are averaged over about 0.1 eV, so beside a steep edge they take in its tail.", "The rest of the states lies in shells that aren't named, such as most elements' outer s, or in no orbital, as between the atoms. Most metals' empty p shells aren't projected on, so their neighbours' counts and shares take in part of that weight."], "values": {"filled_shells": {"Zr 4d": {"electrons_per_atom": 2.7, "centre_eV": null, "lower_mark_eV": null, "upper_mark_eV": -2.0}, "P 3p": {"electrons_per_atom": 4.0, "centre_eV": -3.86, "lower_mark_eV": -5.5, "upper_mark_eV": -1.9}, "S 3p": {"electrons_per_atom": 4.6, "centre_eV": -3.42, "lower_mark_eV": -5.0, "upper_mark_eV": -1.8}}, "states_at_the_fermi_level_per_eV_per_atom": 0.28, "mean_states_per_eV_per_atom_in_ranges_from_the_fermi_level": {"−1.5 to 0 eV": 0.086, "−0.3 to 0 eV": 0.17, "0 to 0.3 eV": 0.3, "0 to 1.5 eV": 0.49}, "shares_at_the_fermi_level_percent": {"Zr 4d": 73, "S 3p": 20, "P 3p": 1, "the rest": 5}, "states_at_the_fermi_level_per_eV_per_atom_of_its_element": {"Zr 4d": 0.58, "P 3p": 0.054, "S 3p": 0.094}}, "structure": {"cell": {"a": 13.298, "c": 8.991}, "sites": [["Zr", "3a", 0, 0, 0], ["Zr", "18f", 0.0506, 0.1854, 0.3269], ["P", "3b", 0, 0, 0.5], ["S", "18f", 0.0275, 0.5864, 0.1629], ["S", "18f", 0.0477, 0.1729, 0.83]], "relaxed_in": "r²SCAN", "starting_structure": "a calculated one from the Alexandria database"}, "ground_state": {"method": "r²SCAN", "program": "our DFT code", "energy_above_hull_meV_per_atom": 66, "magnetic_order": "none"}, "notes_on_the_results": {"notes": ["Part of Zr 4d lies far down, among the s bands, which pull its lower mark down to −10.6 eV, and can pull its centre too, which comes out at −4.31 eV, so neither is given as a value.", "Within 1.5 eV of the Fermi level the density of states, per eV and atom and averaged over about 0.1 eV, is highest (0.85) at +1.25 eV. Unaveraged, it is under 0.002, as in a gap or a very light band, from about −1.18 to −0.33 eV.", "The remaining notes are on the crystal's structure and ground state.", "The ground state's Fermi level lies about 0.3 eV above a gap of about 0.9 eV, with 1 electron between them for every 20 atoms."]}, "run_times": {"this_property": ["Our DFT code, r²SCAN single point with density of states (20 atoms, 5×5×5 k-mesh, 10×10×10 k-mesh for the density of states): 43 s on 16 vCPUs (AMD EPYC)."]}}